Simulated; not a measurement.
{"formula": "Ti4CuZn", "space_group": "P4/mmm", "property": "plasma frequency and Fermi velocity", "method": {"name": "r²SCAN", "program": "The DFT code and BoltzTraP2 26.3.1", "known_error": "In our tests on 28 metals, its plasma frequencies missed the measured ones by 13% in the median and were mostly too high, most of all in the magnets Fe and FeSn, at 1.7 and 2.6 times the measured."}, "notes": ["BoltzTraP2 interpolated the bands from 510 irreducible k-points. The sums over the Fermi surface are at 300 K, without spin–orbit coupling. The plasma frequency is Drude's, unscreened. All electrons are taken to have one mean free path λ, which isn't calculated. Correlations that make electrons heavier are left out."], "structure": {"cell": {"a": 2.949, "c": 10.789}, "sites": [["Ti", "2g", 0, 0, 0.3334], ["Ti", "2h", 0.5, 0.5, 0.1579], ["Cu", "1a", 0, 0, 0], ["Zn", "1d", 0.5, 0.5, 0.5]], "relaxed_in": "r²SCAN", "starting_structure": "a calculated one from the Open Quantum Materials Database"}, "values": {"plasma_frequency_eV": 3.0, "rms_fermi_velocity_1e5_m_per_s": 2.77, "resistivity_times_mean_free_path_1e-16_ohm_m2": 16.2, "lowest_plasma_frequency_eV": 2.53, "highest_plasma_frequency_eV": 3.21, "resistivity_times_mean_free_path_along_best_axis_1e-16_ohm_m2": 14.2, "resistivity_times_mean_free_path_along_worst_axis_1e-16_ohm_m2": 22.9}, "ground_state": {"method": "r²SCAN", "program": "dft", "energy_above_hull_meV_per_atom": 1, "magnetic_order": "none"}, "notes_on_the_results": {"notes": ["The plasma frequency is 3.21 eV in the ab plane and 2.53 along c, with a root mean square of 3.00. On their own k-mesh, these sums have 0.70 states per eV and atom at the Fermi level.", "The resistivity times λ is 14.2 × 10⁻¹⁶ Ω m² in the ab plane and 22.9 along c, with a harmonic mean of 16.2."]}, "run_times": {"this_property": ["r²SCAN single point with band energies, 4 runs (6 atoms, 484 k-points): from 11 s (bands at 84 k-points) to 20 s (bands at 320 k-points) on 4 vCPUs (AMD EPYC), summing to 63 s.", "r²SCAN single point with band energies (6 atoms, 484 k-points, bands at 510 k-points): 9 s on 16 vCPUs (AMD EPYC).", "BoltzTraP2, band interpolation and Boltzmann transport, 3 runs (6 atoms): from 4 s (4 bands, 84 irreducible k-points) to 6 s (5 bands, 510 irreducible k-points) on 4 vCPUs (AMD EPYC), summing to 14 s.", "Together these used 7.5 vCPU-minutes."]}}